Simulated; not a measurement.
{"formula": "AlN", "space_group": "P6_3mc", "property": "a calculation that gave no result", "of": {"calculation": "a search for hops in a learned potential", "settings": {"ion": "N", "by": "interstitial"}}, "method": {"name": "a search for hops in a learned potential, for the crystal as relaxed in r²SCAN", "program": "UPET 0.3.1, and the DFT code"}, "notes": ["The remaining notes are on the crystal's structure and ground state.", "The gap in r²SCAN is typically 20 to 30% too narrow, by our tests."], "caution": "The crystal's structure or ground state is in some doubt; see the notes after the results.", "structure": {"cell": {"a": 3.107, "c": 4.978}, "sites": [["Al", "2b", "1/3", "2/3", 0], ["N", "2b", "1/3", "2/3", 0.3816]], "relaxed_in": "r²SCAN", "starting_structure": "a measured one from the Crystallography Open Database"}, "ground_state": {"method": "r²SCAN", "program": "dft", "energy_above_hull_meV_per_atom": 0, "magnetic_order": "none"}, "notes_on_the_results": {"notes": ["No barrier is given for interstitial N, since the search in the learned potential failed to reach the saddle of a hop that may decide the barrier, and a second search, in PET-OMat, gave no sound path either. So DFT had no sound path to calculate. The search ran in the learned potential PET-MAD, in a supercell of 72 atoms that repeats every 9.3 Å, with the crystal's lattice held. The interstitial and its saddles were then relaxed again in a cell of 216 atoms (13.6 Å), whose energies are given. The potential has no notion of charge. The interstitial is at (0.25, 0.49, 0.48), with 2 Al at 1.83 Å and 1 N at 1.33 Å. Energies are counted from the interstitial's lowest form. The lowest hops are one of 0.67 Å along ⟨1 −1 1⟩, with its saddle at 0.27 eV; one of 2.58 Å along ⟨2 −1 2⟩, at 1.66 eV; one of 3.17 Å, at 1.84 eV; one of 3.55 Å, at 2.26 eV. Of 18 candidate hops, 5 were followed to a saddle, and 1 of those proved to be several hops in a row. As the potential relaxes them, without DFT, the hops that it followed to a saddle cross the crystal in all three directions at 1.66 eV, which is at best an upper limit. That figure doesn't count as a value. Halfway along, and roughly relaxed by the potential in the smaller cell, one hop whose saddle wasn't reached lies at 0.26 eV. The search broke down there, so that is no result. Every barrier, place, length and energy here, but the perfect crystal's, comes from structures that the learned potential relaxed and DFT didn't. Fixed settings of the search for hops, unless a run says otherwise: BFGS relaxes the defect's forms to 0.015 eV/Å or for 150 steps, whichever comes first. A band starts with 5 to 9 images between its ends, and has springs of 1 eV/Å² and the improved tangent. FIRE moves it to 0.3 eV/Å or for 25 steps, and then, with its top image climbing and looser limits for the others, to 0.04 eV/Å or for 80 steps. A band that passes a resting place is split there. A top image that hasn't settled is then moved on its own, by BFGS. A hop is given up if its ends relax to other places, if over 0.12 eV/Å is left on its top image, or if an atom jumps over 2.2 Å between images. In a larger cell BFGS relaxes each form and saddle to 0.01 eV/Å or for 110 steps, with a saddle kept from moving along its band. Any band still running 120 minutes into the search is stopped, and so is any relaxation at 180 minutes. Within one search, any second potential only recalculates the energies, with no atom moved, and its figures aren't given here.", "The remaining notes are on the crystal's structure and ground state.", "Only estimates put some other structures of this formula higher, so one may still be lower. They rest partly on a stored DFT result in the DFT code's r²SCAN, and partly on structures that a learned potential relaxed, and DFT didn't."]}, "run_times": {"this_calculation": ["The learned potential PET-MAD, relaxations and nudged elastic bands for an interstitial's hops (73 atoms, at least 5 paths, minima and saddles relaxed again with 217 atoms): 37 min on 16 vCPUs (AMD EPYC).", "The learned potential PET-OMat, relaxations and nudged elastic bands for an interstitial's hops (73 atoms, at least 7 paths, minima and saddles relaxed again with 217 atoms): 36 min on 16 vCPUs (AMD EPYC).", "Together these used 20 vCPU-hours."]}}